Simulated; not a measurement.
{"material": "ZrNi₂Si₂ on 6H-SiC(000-1)", "family": "contacts to silicon carbide", "design": {"semiconductor": "6H-SiC", "face": "(000-1)", "contact": "ZrNi2Si2"}, "name": "ZrNi₂Si₂ on 6H-SiC(000-1)", "semiconductor": "6H-SiC", "semiconductor_face": "(000-1)", "contact": "ZrNi2Si2", "contact_structure": "relaxed from COD 1530965", "contact_space_group": "I4/mmm", "spin": "none, so any magnetic order is left out", "terminating_element": null, "segregated_element": null, "method": "Periodic cells of alternating semiconductor and contact, each with two interfaces and its own orientation of the contact, which takes the strain. The learned potential PET-MAD chose each cell's endings and arrangement. Our DFT code then relaxed all but the semiconductor's middle in r²SCAN (PAW, 480 eV). A barrier joins r²SCAN's Fermi level to the bulk's HSE06 band edges through the electrostatic potential in that middle, with spin–orbit coupling in the valence edge. It is the named face's, and the interface energy is the mean of that face's and the opposite one's. The interface energy is against the bulk semiconductor and the strained contact, whose strain energy is the learned potential's, at the chemical potentials given, which are in the middle of any range that is left free, and against the pure element for any added atoms. That with no reservoir has each cell at the potentials that favour it least, of those that the two crystals allow. A relaxation has settled once its forces are under 0.12 eV/Å and the next step promises under 0.03 eV, or once they are under 0.35 eV/Å and two steps have gained under 0.03 eV.", "check_against_measurements": {"summary": "This method failed its comparison with measurements on such contacts. Against 8 published barriers of cleanly laid or reacted contacts on bare 6H-SiC, it was 0.39 eV off (root mean square), and 0.18 eV too high on average. Seven more, on oxygen-covered 3C-SiC, were 0.71 eV too low. Over all 15, the difference between two contacts was 0.51 eV off, which is worse than the 0.41 eV of predicting none, and had the right sign in only 12 of 23 pairs that differ by 0.2 eV or more. Most compounds, and interface energies, are unchecked. The calculated gaps are 0.11 to 0.14 eV under the measured ones in Hara's thesis (Kyoto University). So these values are this method's, and aren't known to be a real contact's.", "properties": {}}, "notes": ["with one cell, the barrier is that of the arrangement found, and another search could give a different one", "on this polar face the barrier is rough, as the potential's slope in the semiconductor's middle is followed in a straight line to the face", "every interface is clean and at 0 K; the search lets the outer 3 to 4 Å of each crystal mix, which for a reactive metal can take up most or all of the contact, as that may be only 11 Å thick", "the search is short and can miss the lowest arrangement, and the barriers have no image lowering or band bending", "the k-mesh is shifted to leave out the zone's centre, so states at a band's very edge aren't sampled; a negative barrier means that the Fermi level lies in the band, and its size is rough", "VASP supplied the band edges' small steps from the k-mesh to the true extrema, and the spin–orbit shift", "the search could add or remove outer atoms, so the element that meets the contact needn't be the one that usually ends this face"], "electron_barrier_eV": 1.78, "hole_barrier_eV": 1.13, "hse06_band_gap_eV": 2.91, "interface_energy_J_per_m2": 1.45, "interface_energy_with_no_reservoir_J_per_m2": 2.02, "values_are": "means over the cells", "cells_without_a_result": 0, "barrier_standard_error_eV": 0.27, "barrier_standard_error_is": "from the 0.27 eV by which such a contact's cells usually scatter", "chemical_potentials_against_the_elements_eV": {"Si": -0.36, "C": -0.36, "Zr": -1.76, "Ni": -0.88}, "cells": [{"contact_face": "(110)", "contact_strains_percent": [0.5, -4.3], "area_angstrom2": 24.6, "formula": "C27Ni10Si39Zr6", "electron_barrier_eV": 1.78, "hole_barrier_eV": 1.13, "interface_energy_J_per_m2": 1.45, "rough_electron_barrier_at_the_opposite_face_eV": 1.72, "k_mesh": [6, 6, 1], "largest_force_eV_per_angstrom": 0.088, "relaxation_settled": true, "thickest_mixed_layer_angstrom": 0.0, "contact_atoms": 28, "contact_atoms_over_3.6_angstrom_from_the_semiconductors": 22, "structure_from_the_learned_potential": {"lattice_angstrom": [[4.615, 2.664, 0.0], [-4.615, 2.664, 0.0], [-2.358, 0.42, 38.979]], "species": ["Si", "Si", "Zr", "Ni", "Ni", "Zr", "Si", "Si", "Si", "Si", "Si", "C", "C", "C", "Si", "Si", "Si", "C", "C", "C", "Si", "Si", "Si", "C", "C", "C", "Si", "Si", "Si", "C", "C", "C", "Si", "Si", "Si", "C", "C", "C", "Si", "Si", "Si", "C", "C", "C", "Si", "Si", "Si", "C", "C", "C", "Si", "Si", "Si", "C", "C", "C", "Si", "Si", "Si", "C", "C", "C", "Si", "Si", "Zr", "Ni", "Ni", "Zr", "Si", "Si", "Ni", "Ni", "Zr", "Si", "Si", "Ni", "Ni", "Zr", "Si", "Si", "Ni", "Ni"], "cartesian_positions_angstrom": [[-0.915, 3.456, -15.715], [2.544, 2.79, -15.715], [-3.799, 3.122, -15.648], [-1.487, 1.786, -14.273], [0.814, 3.13, -14.273], [-1.491, 4.454, -13.251], [-3.185, 2.074, -12.783], [0.212, 1.522, -12.779], [3.07, 1.776, -10.419], [-3.075, 1.794, -10.399], [0.013, 1.773, -10.398], [-1.539, 0.899, -9.774], [0.006, 3.552, -9.775], [1.54, 0.892, -9.739], [3.076, 3.557, -7.88], [0.001, 3.554, -7.881], [1.539, 0.89, -7.865], [4.612, 2.665, -7.25], [-1.535, 2.666, -7.248], [1.54, 2.669, -7.248], [-1.536, 2.665, -5.354], [-0.0, 0.0, -5.355], [1.54, 2.667, -5.354], [1.539, 0.889, -4.721], [-1.537, 0.889, -4.719], [0.001, 3.554, -4.719], [1.538, 0.888, -2.831], [-1.538, 0.888, -2.831], [0.0, 3.553, -2.831], [0.0, 1.776, -2.204], [1.538, 4.441, -2.204], [-1.538, 4.441, -2.204], [0.0, 1.776, -0.317], [1.538, 4.441, -0.317], [-1.538, 4.441, -0.317], [-1.538, 2.664, 0.307], [0.0, 0.0, 0.307], [1.538, 2.664, 0.307], [-1.538, 2.664, 2.2], [0.0, 0.0, 2.2], [1.538, 2.664, 2.2], [0.0, 1.776, 2.831], [1.538, 4.441, 2.831], [-1.538, 4.441, 2.831], [0.0, 1.774, 4.722], [1.54, 4.437, 4.722], [-1.538, 4.439, 4.722], [1.539, 0.884, 5.346], [-1.537, 0.886, 5.349], [-0.0, 3.55, 5.346], [1.538, 0.883, 7.239], [-0.002, 3.55, 7.239], [-1.536, 0.886, 7.244], [1.537, 2.66, 7.849], [0.002, 5.322, 7.867], [-1.54, 2.664, 7.866], [1.562, 2.673, 9.743], [4.601, 2.668, 9.775], [-1.539, 2.644, 9.775], [1.536, 0.894, 10.375], [0.008, 3.541, 10.374], [-1.539, 0.884, 10.375], [0.148, 3.274, 12.256], [1.374, 1.15, 12.258], [3.068, 3.544, 12.647], [0.764, 4.874, 13.712], [-1.544, 3.544, 13.714], [0.767, 2.212, 15.16], [3.651, 2.547, 15.166], [-2.121, 1.88, 15.166], [-1.542, 3.544, 16.498], [0.765, 4.876, 16.5], [3.073, 3.543, 17.87], [1.337, 1.224, 17.861], [0.193, 3.2, 17.861], [0.766, 4.874, 19.217], [-1.542, 3.542, 19.219], [0.765, 2.21, 20.565], [3.643, 2.556, 20.577], [-2.114, 1.866, 20.578], [-1.542, 3.542, 21.93], [0.765, 4.874, 21.931]]}, "structure_relaxed_in_r2scan": {"lattice_angstrom": [[4.615, 2.664, 0.0], [-4.615, 2.664, 0.0], [-2.358, 0.42, 38.993]], "species": ["Si", "Si", "Zr", "Ni", "Ni", "Zr", "Si", "Si", "Si", "Si", "Si", "C", "C", "C", "Si", "Si", "Si", "C", "C", "C", "Si", "Si", "Si", "C", "C", "C", "Si", "Si", "Si", "C", "C", "C", "Si", "Si", "Si", "C", "C", "C", "Si", "Si", "Si", "C", "C", "C", "Si", "Si", "Si", "C", "C", "C", "Si", "Si", "Si", "C", "C", "C", "Si", "Si", "Si", "C", "C", "C", "Si", "Si", "Zr", "Ni", "Ni", "Zr", "Si", "Si", "Ni", "Ni", "Zr", "Si", "Si", "Ni", "Ni", "Zr", "Si", "Si", "Ni", "Ni"], "cartesian_positions_angstrom": [[-0.91, 3.456, -15.71], [2.542, 2.796, -15.71], [-3.798, 3.129, -15.631], [-1.48, 1.79, -14.271], [0.818, 3.14, -14.268], [-1.485, 4.463, -13.234], [-3.179, 2.091, -12.777], [0.229, 1.52, -12.776], [3.065, 1.771, -10.452], [-3.077, 1.794, -10.372], [0.015, 1.768, -10.371], [-1.539, 0.897, -9.778], [0.006, 3.549, -9.777], [1.536, 0.886, -9.732], [3.075, 3.554, -7.876], [-0.0, 3.55, -7.876], [1.537, 0.887, -7.859], [4.611, 2.661, -7.248], [-1.537, 2.664, -7.245], [1.539, 2.666, -7.246], [-1.537, 2.664, -5.35], [-0.003, -0.001, -5.351], [1.539, 2.666, -5.35], [1.537, 0.888, -4.723], [-1.538, 0.889, -4.719], [0.0, 3.553, -4.72], [1.538, 0.888, -2.831], [-1.538, 0.888, -2.831], [0.0, 3.553, -2.831], [0.0, 1.776, -2.204], [1.538, 4.441, -2.204], [-1.538, 4.441, -2.204], [0.0, 1.776, -0.317], [1.538, 4.441, -0.317], [-1.538, 4.441, -0.317], [-1.538, 2.664, 0.307], [0.0, 0.0, 0.307], [1.538, 2.664, 0.307], [-1.538, 2.664, 2.2], [0.0, 0.0, 2.2], [1.538, 2.664, 2.2], [0.0, 1.776, 2.831], [1.538, 4.441, 2.831], [-1.538, 4.441, 2.831], [0.0, 1.775, 4.718], [1.538, 4.439, 4.719], [-1.539, 4.44, 4.719], [1.538, 0.885, 5.346], [-1.537, 0.888, 5.347], [-0.002, 3.551, 5.346], [1.538, 0.884, 7.233], [-0.002, 3.552, 7.233], [-1.536, 0.888, 7.234], [1.538, 2.662, 7.846], [0.001, 5.324, 7.866], [-1.54, 2.665, 7.866], [1.559, 2.673, 9.73], [4.604, 2.67, 9.768], [-1.537, 2.649, 9.768], [1.538, 0.896, 10.372], [0.01, 3.545, 10.371], [-1.54, 0.885, 10.387], [0.145, 3.295, 12.246], [1.388, 1.137, 12.246], [3.073, 3.546, 12.636], [0.765, 4.879, 13.715], [-1.542, 3.546, 13.721], [0.764, 2.214, 15.153], [3.653, 2.549, 15.167], [-2.124, 1.878, 15.166], [-1.543, 3.546, 16.488], [0.764, 4.877, 16.501], [3.072, 3.545, 17.888], [1.342, 1.221, 17.864], [0.187, 3.204, 17.864], [0.765, 4.877, 19.223], [-1.543, 3.545, 19.234], [0.764, 2.212, 20.55], [3.647, 2.555, 20.589], [-2.118, 1.87, 20.589], [-1.542, 3.544, 21.945], [0.765, 4.879, 21.954]]}}], "notes_on_the_results": {"notes": ["the search could add or remove atoms at the chemical potentials given, as if from a reservoir, and the interface energy includes what that gained; had the two crystals been their only source, with pure elements left over, the same cells would give 2.02 J/m², or less if those elements reacted in turn"]}, "run_times": ["structure search with the learned potential PET-MAD, 2 runs (82 to 142 atoms): 354 to 556 s each on 16 vCPUs (Intel Xeon).", "r²SCAN relaxation in our DFT code (82 atoms): 55 s on 16 vCPUs (AMD EPYC).", "r²SCAN single point in our DFT code (82 atoms): 197 s on 16 vCPUs (AMD EPYC)."]}